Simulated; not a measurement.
{"formula": "In2SbAs", "space_group": "I-42d", "property": "Bader charges", "method": {"name": "r²SCAN+rVV10, with Bader's analysis of the density", "program": "our DFT code", "known_error": "In our tests on over 100 crystals, our DFT code's and VASP's mean charges of an element differed by 0.01 e in the median, and by about 0.3 e at most, in perchlorates, where our DFT code's match a calculation with all the electrons."}, "notes": ["A Bader charge is not an oxidation state: in a salt it's usually smaller, and in an alloy it also counts how the atoms share the space.", "Our own script averages the atoms' charges, and gives any maximum of the density on a bond between two like atoms of a non-metal or metalloid to those atoms.", "The values leave out spin–orbit coupling."], "caution": "The crystal's structure or ground state is in some doubt; see the notes after the results.", "values": {"mean_charges_e": {"In": 0.68, "Sb": -0.55, "As": -0.82}, "mean_basin_volumes_Å3": {"In": 25.4, "Sb": 40.7, "As": 33.4}}, "structure": {"cell": {"a": 6.307, "c": 12.569}, "sites": [["In", "8d", 0.2728, 0.25, 0.125], ["Sb", "4a", 0, 0, 0], ["As", "4b", 0, 0, 0.5]], "relaxed_in": "r²SCAN+rVV10", "starting_structure": "a calculated one from the Alexandria database"}, "ground_state": {"method": "r²SCAN+rVV10", "program": "our DFT code", "energy_above_hull_meV_per_atom": 9, "magnetic_order": "none"}, "notes_on_the_results": {"notes": ["The remaining notes are on the crystal's structure and ground state.", "In r²SCAN+rVV10, a gap as narrow as this crystal's is often half the real one, or less."]}, "run_times": {"this_property": ["Our DFT code, r²SCAN+rVV10 single point with Bader charges (8 atoms, 392 k-points): 43 s on 4 vCPUs (AMD EPYC)."]}}